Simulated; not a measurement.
{"step": "Si2H6* → SiH3SiH2* + H*", "covered_by": "acac*, 3 in the cell, or 1.9 a nm²", "abbreviations": {"acac": "acetylacetonate, C5H7O2"}, "face": "Rh(111)", "about": "Part of a network of reactions for the thermal atomic layer deposition of Rh on itself. The slab was cut from the crystal at rev-vdW-DF2's lattice (a = 3.811 Å), and is 6.6 Å thick, with its lowest 50% of atoms held. In rev-vdW-DF2's tests of this slab with Cl, CO and an adatom, a finer k-mesh than the energies' moved an energy of adsorption by up to 0.01 eV (0.6%), a wider cell (where the site was the same) by 0.04 eV (2.1%), and more held layers by 0.06 eV (3.0%), where the percentages are of those energies' mean size. The clean slab has no moment in rev-vdW-DF2, but r²SCAN+rVV10 has a magnetic state that is 3 meV an atom lower, which isn't used.", "method": "Plane-wave PAW DFT in our DFT code. rev-vdW-DF2 made the structures and vibrations, from starts that learned potentials proposed, and r²SCAN+rVV10, optB88-vdW and RPBE are single points on those structures. optB88-vdW is close kin to rev-vdW-DF2, so their agreement shows little. RPBE has no dispersion, so it binds large fragments too weakly, to the slab and to each other. A star marks what is adsorbed. Energies are electronic, with no zero-point energy unless they say so. PET-MAD ran with D3 dispersion. The slab is Rh100, with its lowest 50 atoms held, in a cell of 1.57 nm² by 27.5 Å, with a dipole correction. Its k-mesh is 2×2 shifted for structures and 3×3 for energies, which are extrapolated from a Gaussian smearing of 0.2 eV. Each energy had a search for lower electronic states. rev-vdW-DF2's also tested for a magnet, and the other methods have spin only where it found one. In a bond or a structure the slab's atoms are marked (s) and the layer's (l), and z is from the slab's highest atom under the layer alone. Atoms count as bonded within 1.22 times the sum of their covalent radii plus 0.1 Å, and hollows of different stacking aren't told apart. Wavenumbers are with the slab held still, so by the reduced mass the stretch of a bond to one of its atoms is too low, by up to about half where that atom is much the lighter. The layer is held still too, so the stretch of a heavy atom's bond to one of its light atoms can be several times too low. The layer's copies are spectators, and whatever the equation names is added to them. Every structure has that same count, which stay whole on the slab but are arranged anew, and its energy is taken against the layer alone, as its own search arranged it, which needn't be the lowest way. What is added can squeeze the spectators into the rest of a small cell, which can cost more than on a wide face at this coverage. Only a metal atom that is added, bare or in a complex, may bond to spectators, and not if one of its ligands is their like. Any other bond to one counts as another species, and so as another step. Whether such a layer would form, or last at a process's temperature, isn't tested here. Each reactant and product is at its lowest found, in a cell of its own with the whole layer. But Si2H6* was sought by landing the free molecule, so a lower form may lie behind a barrier. A path may pass through such a form, and the values still count from the given one.", "the_layer_alone_in_rev-vdW-DF2": {"copies_by_their_bonds": {"C to 1 Rh (×3); O to 1 Rh; O to 2 Rh": 3}}, "search": "The learned potential PET-MAD began 18 scans and 40 guesses with the bonds half made, tried tops in 48 further arrangements of the spectators, and refined the lowest. DFT tried 2 of its lowest paths, and a lower one may exist. Moves between sites, of the spectators too, are taken to be faster than the step.", "known_errors": ["Against 15 barriers of small molecules on Ru, Rh, Ir and NiAl, derived from measurements (three are those of functionals that match molecular beams, one of them RPBE), the mean absolute error was 0.41 eV (46% of the mean size) in rev-vdW-DF2, 0.50 (55%) in r²SCAN+rVV10, 0.35 (39%) in optB88-vdW and 0.16 (18%) in RPBE. On average rev-vdW-DF2 put the 7 from the gas 0.56 eV (77%) too low, the 5 splittings on the surface 0.29 eV (31%) too low and the 3 recombinations 0.28 eV (22%) too high. In rev-vdW-DF2, 29 differences between them of over 0.2 eV (0.87 on average) were 58% off, and 86% had the right sign. So rev-vdW-DF2 missed our pass mark (0.2 eV and 25%, with differences under 50% off and 85% right in sign). RPBE met it. Trends between faces are barely tested. No measured case had a halogen, a precursor or a large ligand, or was on Mo or a silicide.", "That check is of clean faces. Among spectators only two values were checked, water's binding among O on Ru and CO's barrier to burning among O on Rh (with 0.44 of a layer, against the measured 0.5), and the mean absolute error was 0.18 eV (20% of the mean size) in rev-vdW-DF2, 0.33 (37%) in r²SCAN+rVV10, 0.18 (21%) in optB88-vdW and 0.27 (30%) in RPBE. These are too few for a pass.", "A lower arrangement may exist. A fragment that is no step's reactant has seldom had such a start.", "Of 161 random states and tops on covered faces, a search twice as long from another seed found one lower by over 0.1 eV for 29 (18%), by 1.12 eV at most, and only a higher one for 25. It found one for 1 of the 2 that had none.", "In 14 random cases with no spin in the narrower cells, VASP's r²SCAN+rVV10 gave the saddles' heights over their two ends within 0.008 eV of this program's on average (1.0% of their mean size), and 0.04 eV at worst."], "outcome": "The top is a saddle that was converged on DFT's forces, with a negative curvature along its mode. DFT relaxations from its two sides gave the structures before and after it. Those could stop at 0.05 eV/Å, so either may be a shelf and no true minimum. The saddle's mode hardly changes the reacting Si–H distance, so it's mainly another motion, such as a turn, a slide or an approach to the slab.", "top_above_the_reactants_eV": {"covered": {"r²SCAN+rVV10": 0.32, "optB88-vdW": 0.43, "RPBE": 0.98}}, "top_above_the_free_molecule_eV": {"covered": {"r²SCAN+rVV10": 0.02, "optB88-vdW": 0.05, "RPBE": 1.24, "signs": "too near zero to tell"}}, "top_above_the_products_eV": {"covered": {"r²SCAN+rVV10": 5.17, "optB88-vdW": 4.07, "RPBE": 4.13}}, "reaction_energy_eV": {"covered": {"rev-vdW-DF2": -4.12, "r²SCAN+rVV10": -4.84, "optB88-vdW": -3.64, "RPBE": -3.15, "range": "1.69 eV, 43% of their mean size (1.20 eV without RPBE)", "signs": "agree"}}, "rates": {"about": "By transition-state theory, at kT/h over the highest in free energy of the top and the two sides, with no tunnelling, diffusion or count of equivalent paths. Where two fragments meet, a constant is per site, and is to be multiplied by both coverages. The adsorbate's atoms vibrate harmonically on a rigid slab, with imaginary modes and those under 50 cm⁻¹ raised to that, which understates the entropy of what is loosely bound. They leave out the layer's own vibrations and the entropy of its arrangements.", "°C": [200, 300, 400], "forward": {"rev-vdW-DF2_zero_point_change_to_the_top_eV": 0.0, "rev-vdW-DF2_prefactor_over_the_top_at_300_°C_per_s": "1.5e+11", "log10_rate_constant_per_s": {"rev-vdW-DF2": [6.7, 7.5, 8.0], "r²SCAN+rVV10": [7.8, 8.3, 8.7], "optB88-vdW": [6.6, 7.4, 7.9], "RPBE": [0.7, 2.5, 3.8], "range": [7.1, 5.8, 4.9], "range_without_RPBE": [1.2, 0.9, 0.8]}}, "backward": {"rev-vdW-DF2_zero_point_change_to_the_top_eV": 0.16, "rev-vdW-DF2_prefactor_over_the_top_at_300_°C_per_s": "4.3e+13", "log10_rate_constant_per_s": {"rev-vdW-DF2": [-36.4, -27.7, -21.6], "r²SCAN+rVV10": [-43.1, -33.2, -26.3], "optB88-vdW": [-31.4, -23.6, -18.1], "RPBE": [-32.0, -24.1, -18.5], "range": [11.7, 9.6, 8.2], "range_without_RPBE": [11.7, 9.6, 8.2]}}, "from_the_gas": {"about": "Of an ideal gas that is trapped at every collision, and then either leaves or takes this step, on 15 sites a nm². It assumes a free way to where the path begins, which may be a ready hole in the layer, so the real chance may be orders of magnitude lower.", "collisions_per_site_and_s_at_10_Pa": [10000.0, 9300.0, 8600.0], "log10_chance_per_collision_if_the_way_in_is_free": {"rev-vdW-DF2": [-6.5, -6.0, -5.6], "r²SCAN+rVV10": [-5.1, -4.8, -4.7], "optB88-vdW": [-5.4, -5.1, -4.9], "RPBE": [-18.1, -15.6, -13.8], "range": [13.0, 10.8, 9.1], "range_without_RPBE": [1.4, 1.2, 0.9]}}}, "in_rev-vdW-DF2": {"apart": {"Si2H6*": "it lies clear of the slab", "H*": "H to 3 Rh", "SiH3SiH2*": "Si to 3 Rh (×2); H to 1 Rh (×3)"}, "along_the_path": {"before": {"eV_against_the_top_on_the_structures_mesh": -0.09, "parting_Si5–H7_Å": 1.5, "bonded": "no bond to the slab"}, "top": {"eV_against_the_top_on_the_structures_mesh": 0.0, "parting_Si5–H7_Å": 1.58, "bonded": "Si to 1 Rh; H to 1 Rh"}, "after": {"eV_against_the_top_on_the_structures_mesh": -0.25, "parting_Si5–H7_Å": 2.45, "bonded": "Si to 1 Rh; H to 3 Rh"}}, "at_the_top": {"bonds_to_the_slab_Å": {"Si5–Rh(s)": [3.02], "H7–Rh(s)": [1.8]}, "own_bonds_Å": {"Si1–H2": 1.5, "Si1–H3": 1.49, "Si1–H4": 1.5, "Si1–Si5": 2.36, "Si5–H6": 1.49, "Si5–H7": 1.58, "Si5–H8": 1.48}, "bader_charge_e": 0.14, "bader_charges_e": {"Si1": 1.87, "H2": -0.65, "H3": -0.65, "H4": -0.65, "Si5": 1.95, "H6": -0.62, "H7": -0.53, "H8": -0.59}, "work_function_eV": {"the_layer_alone": 4.37, "with_it": 4.34}, "wavenumbers_cm-1": "24i 57 84 113 158 210 347 402 439 465 625 695 772 837 881 919 926 1023 1606 2122 2144 2162 2173 2253", "to_the_nearest_spectators_Å": ["Si5–H(l) 2.40", "Si5–O(l) 3.07", "Si5–O(l) 3.09"], "structure_Å": "Si1 0.00 0.00 4.87; H2 -0.15 -0.98 6.00; H3 -1.17 0.93 4.91; H4 1.24 0.79 5.13; Si5 0.15 -1.38 2.96; H6 1.53 -1.92 3.01; H7 -0.06 -0.53 1.65; H8 -0.91 -2.39 3.15; Rh(s) 0.17 -1.09 -0.05; H(l) 1.85 0.25 2.48; O(l) 1.22 -4.05 1.89; O(l) -2.52 -0.37 1.77"}}, "notes": ["Some of the clean face's values are from a cell of another width.", "In RPBE the reactant lies above the free molecule at this structure, so barriers and rates from that state mean little there."], "doubts": ["The barrier to getting through the layer from the gas has no estimate here, and may be what limits this step.", "Some of these results are doubtful; see the notes after them."], "notes_on_the_results": {"doubts": ["In rev-vdW-DF2 1 of 4 starts of Si2H6* didn't stay as they were. The lowest of those became SiH3SiH* + 2 H*, 2.01 eV below the given state, which may be short-lived.", "On PET-MAD 43 of 56 starts of Si2H6* broke up, so it may split where it reaches the slab, as most of those starts put it in a ready hole in the layer. Its state is only the lowest that stayed whole.", "In rev-vdW-DF2 2 of 3 starts of SiH3SiH2* didn't stay as they were. The lowest of those became 2 SiH2* + H*, 0.04 eV above the given state, which may be short-lived."]}, "run_times": ["a search for a fragment's layers with the learned potential PET-MAD (226 atoms): 5,466 s on 16 vCPUs (AMD EPYC).", "anneals by molecular dynamics, and relaxations with a learned potential, and not DFT (142 atoms): 129 s on one shared H100.", "relaxations with a learned potential, and not DFT (142 atoms): 2 s on one shared H100.", "rev-vdW-DF2 relaxation of a slab in our DFT code, 4 runs (142 atoms): 173 to 250 s each on 16 vCPUs (AMD EPYC).", "a run of our DFT code that needed more memory, 2 runs (142 to 150 atoms): 953 to 3,505 s each on 16 vCPUs (AMD EPYC, Intel Xeon).", "rev-vdW-DF2 single point on a slab in our DFT code, with a search for lower electronic states, 2 runs (142 to 150 atoms): 484 to 1,038 s each on 32 vCPUs (AMD EPYC, Intel Xeon).", "a search for a fragment's poses with the learned potential PET-MAD (108 atoms): 312 s on 16 vCPUs (AMD EPYC).", "a search for a fragment's poses among spectators with the learned potential PET-MAD (150 atoms): 1,280 s on 16 vCPUs (Intel Xeon).", "a search for a step's saddles with the learned potential PET-MAD (150 atoms): 3,158 s on 16 vCPUs (Intel Xeon).", "rev-vdW-DF2 search for a saddle and its ends in our DFT code, with the learned potential PET-MAD choosing the steps (150 atoms): 1,433 s on 16 vCPUs (AMD EPYC).", "r²SCAN+rVV10 single point on a slab in our DFT code, with a search for lower electronic states, 2 runs (142 to 150 atoms): 401 to 428 s each on 16 vCPUs (AMD EPYC).", "optB88-vdW single point on a slab in our DFT code, with a search for lower electronic states, 2 runs (142 to 150 atoms): 140 to 278 s each on 16 vCPUs (AMD EPYC, Intel Xeon).", "RPBE single point on a slab in our DFT code, with a search for lower electronic states, 2 runs (142 to 150 atoms): 96 to 102 s each on 16 vCPUs (AMD EPYC).", "rev-vdW-DF2 single point on a slab in our DFT code, with a search for lower electronic states (142 atoms): 120 s on 16 vCPUs (Intel Xeon).", "rev-vdW-DF2 force constants of an adsorbate by finite differences in our DFT code, 2 runs (150 atoms): 945 to 1,454 s each on 16 vCPUs (AMD EPYC, Intel Xeon)."]}